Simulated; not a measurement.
{"step": "Mo(NH2)Cl4* + H* → Mo(NH2)Cl3* + HCl*", "face": "β-Mo₂N(001)", "about": "Part of a network of reactions for the thermal atomic layer deposition of Mo2N on itself. The slab was cut from the crystal at rev-vdW-DF2's lattice (a = 4.244, c = 7.987 Å), and is 10.3 Å thick, with its lowest 67% of atoms held and Mo and N outermost. In rev-vdW-DF2 it had the lowest surface energy of 12 endings with the film's own formula, of 8 low-index faces that aren't polar, each in its smallest cell. In rev-vdW-DF2's tests of this slab with Cl, CO and an adatom, a finer k-mesh than the energies' moved an energy of adsorption by up to 0.03 eV (1.3%), a wider cell (where the site was the same) by 0.01 eV (0.4%), and more held layers by 0.01 eV (0.6%), where the percentages are of those energies' mean size. In rev-vdW-DF2 3.5% of the bulk crystal's phonon modes are imaginary, down to 125i cm⁻¹, so it may distort, though this slab didn't. By that functional's static energies this ending would take up more N wherever the film is stable, so a lone fragment here binds to a face that would probably be partly covered. Vibrations are taken on a rigid slab, so by the reduced mass the stretch of a bond to one of its N, other than H's, can be a quarter or more too low. The film is taken to be this form of the crystal, though it may grow in another, or be amorphous.", "method": "Plane-wave PAW DFT in our DFT code. rev-vdW-DF2 made the structures and vibrations, from starts that learned potentials proposed, and r²SCAN+rVV10, optB88-vdW and RPBE are single points on those structures. optB88-vdW is close kin to rev-vdW-DF2, so their agreement shows little, and RPBE has no dispersion, so it binds large fragments too weakly. A star marks what is adsorbed. Each fragment is alone in its cell on a clean face, where a film that grows is crowded and rough. Energies are electronic, with no zero-point energy unless they say so. The slab is Mo72N36, with its lowest 72 atoms held, in a cell of 1.08 nm² by 27.5 Å, with a dipole correction. Its k-mesh is 2×2 shifted for structures and 3×3 shifted for energies, which are extrapolated from a Gaussian smearing of 0.2 eV. Each energy had a search for lower electronic states. rev-vdW-DF2's also tested for a magnet, and the other methods have spin only where it found one. Wavenumbers are with the slab held still, so by the reduced mass the stretch of a bond to one of its atoms is too low, by up to about half where that atom is much the lighter. Reactants and products are each at their lowest found, and apart, from runs that aren't among those timed here. Atoms count as bonded within 1.22 times the sum of their covalent radii plus 0.1 Å, and hollows of different stacking aren't told apart.", "search": "The learned potential PET-MAD began 36 scans and 80 guesses with the bonds half made, and refined the lowest. Another learned potential climbed from 32 copies of the lowest tops. DFT tried 1 of the lowest paths, and a lower one may exist. Moves between sites and conformers are taken to be faster than the step. One calculator jumped between all these structures, which is the likely cause of any warning on its trajectory's energy.", "known_errors": ["Against 15 barriers of small molecules on Ru, Rh, Ir and NiAl, derived from measurements (three are those of functionals that match molecular beams, one of them RPBE), the mean absolute error was 0.41 eV (46% of the mean size) in rev-vdW-DF2, 0.50 (55%) in r²SCAN+rVV10, 0.35 (39%) in optB88-vdW and 0.16 (18%) in RPBE. On average rev-vdW-DF2 put the 7 from the gas 0.56 eV (77%) too low, the 5 splittings on the surface 0.29 eV (31%) too low and the 3 recombinations 0.28 eV (22%) too high. In rev-vdW-DF2, 29 differences between them of over 0.2 eV (0.87 on average) were 58% off, and 86% had the right sign. So rev-vdW-DF2 missed our pass mark (0.2 eV and 25%, with differences under 50% off and 85% right in sign). RPBE met it. Trends between faces are barely tested. No measured case had a halogen, a precursor or a large ligand, or was on Mo or a silicide.", "In all 26 whole reactions that were checked against tabulated enthalpies (of metal halides, carbonyls and RuO₄), all four methods put the way from the gaseous precursor to the film too far uphill, by a mean 1.6 to 1.9 eV a molecule (47% to 57% of the mean size). Their spread doesn't show this error, and how it's shared among the steps is unknown.", "A random 162 steps were searched again on PET-MAD alone, about three times as hard and from another seed. In rev-vdW-DF2 its top was over 0.1 eV lower (about 14% of a typical barrier) in 24, and that much higher in 11. Only 10 of the lower ones were converged saddles that lead to the products, and those were at most 0.5 eV lower.", "As a test of the program alone, VASP made r²SCAN+rVV10 single points on the same structures for 1099 steps of smaller fragments without spin. Its barriers differed from our DFT code's by a mean 0.004 eV (0.6% of their mean size), and by at most 0.03."], "outcome": "On the lowest proposed path DFT couldn't converge this step's saddle, so the barrier is only an estimate, which may be too high or too low. The top is no stationary point: DFT relaxed it with its reacting coordinates held where PET-MAD's path was highest, and with springs on any other bond within the adsorbate that was about to part. An earlier saddle, 0.16 eV lower in rev-vdW-DF2, changes how the reactants are bound, and this top is from a further search that began beyond it. ", "reaction_energy_eV": {"rev-vdW-DF2": 1.29, "r²SCAN+rVV10": 1.35, "optB88-vdW": 1.26, "RPBE": 1.28, "range": "0.09 eV, 7% of their mean size (0.09 eV without RPBE)", "signs": "agree"}, "in_rev-vdW-DF2": {"apart": {"Mo(NH2)Cl4*": "Mo to 4 Mo; Cl to 1 Mo (×3); N to 1 Mo", "H*": "H to 4 Mo", "Mo(NH2)Cl3*": "Mo to 4 Mo; Cl to 1 Mo (×3); N to 1 Mo", "HCl*": "Cl to 1 Mo"}, "at_the_top": {"bonds_to_the_slab_Å": {"Mo1–Mo(s)": [2.48, 2.9, 2.9, 2.92], "Cl2–Mo(s)": [2.42], "Cl3–Mo(s)": [2.62], "Cl5–Mo(s)": [2.44], "N6–Mo(s)": [2.1]}, "own_bonds_Å": {"Mo1–Cl2": 2.43, "Mo1–Cl4": 2.37, "Mo1–Cl5": 2.78, "Mo1–N6": 2.09, "N6–H7": 1.03, "N6–H8": 1.03, "Cl3–H9": 1.41}, "bader_charge_e": -1.19, "bader_charges_e": {"Mo1": 1.05, "Cl2": -0.53, "Cl3": -0.39, "Cl4": -0.56, "Cl5": -0.59, "N6": -1.15, "H7": 0.38, "H8": 0.38, "H9": 0.22}, "work_function_eV": {"clean": 4.15, "with_it": 5.17}, "d_band_centre_of_the_bonded_atoms_when_clean_eV": -0.29, "largest_move_of_a_slab_atom_Å": 0.24, "wavenumbers_cm-1": "93i 51 57 80 84 99 122 138 149 153 175 218 236 256 287 321 420 465 509 529 613 734 781 1292 1485 3330 3410"}}, "doubts": ["Some of these results are doubtful; see the notes after them."], "notes_on_the_results": {"doubts": ["Mo(NH2)Cl4* has a moment in r²SCAN+rVV10 that differs from rev-vdW-DF2's by over 2 μB, so that energy may include the slab's own magnetism.", "Mo(NH2)Cl3* has a moment in r²SCAN+rVV10 that differs from rev-vdW-DF2's by over 2 μB, so that energy may include the slab's own magnetism."]}, "run_times": ["a search for a fragment's poses with the learned potential PET-MAD (116 atoms): 889 s on 16 vCPUs (AMD EPYC).", "a search for a step's saddles with the learned potential PET-MAD, 2 runs (117 atoms): 3,909 to 5,296 s each on 16 vCPUs (AMD EPYC).", "rev-vdW-DF2 search for a saddle and its ends in our DFT code, with the learned potential PET-MAD choosing the steps, 2 runs (117 atoms): 1,716 to 15,998 s each on 16 vCPUs (AMD EPYC, Intel Xeon).", "rev-vdW-DF2 relaxation of a slab in our DFT code (108 atoms): 56 s on 16 vCPUs (AMD EPYC).", "rev-vdW-DF2 single point on a slab in our DFT code, with a search for lower electronic states, 2 runs (108 atoms): 31 to 1,487 s each on 16 vCPUs (AMD EPYC, Intel Xeon).", "r²SCAN+rVV10 single point on a slab in our DFT code, with a search for lower electronic states, 2 runs (108 to 117 atoms): 198 to 227 s each on 16 vCPUs (AMD EPYC).", "optB88-vdW single point on a slab in our DFT code, with a search for lower electronic states, 2 runs (108 to 117 atoms): 95 to 325 s each on 16 vCPUs (Intel Xeon).", "RPBE single point on a slab in our DFT code, with a search for lower electronic states, 2 runs (108 to 117 atoms): 122 to 131 s each on 16 vCPUs (Intel Xeon).", "searches for saddles and their ends with a learned potential, and not DFT (117 atoms): 35 s on one shared H100.", "rev-vdW-DF2 single point on a slab in our DFT code, with a search for lower electronic states (117 atoms): 362 s on 32 vCPUs (AMD EPYC).", "rev-vdW-DF2 force constants of an adsorbate by finite differences in our DFT code, 2 runs (117 atoms): 1,358 to 2,762 s each on 16 vCPUs (AMD EPYC, Intel Xeon)."]}